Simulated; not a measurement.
{"reaction": "SrEt2 → SrEt + Et", "what": "Loss of Et from diethylstrontium as a radical, in the gas", "ligands": {"Et": "ethyl"}, "about": "Each species is calculated as one uncharged molecule in vacuum, in its lowest form found, whatever its form in a real solid, liquid or vapour. Molecules are chosen to fill series, and some have never been made.", "series": ["Loss of Et from MEt2 as a radical, in the gas", "Loss of X from SrX2 as a radical, in the gas"], "method": {"program": "The DFT code, in Gaussian basis sets, with all electrons and scalar relativity (X2C).", "structures": "Shapes, conformers and spins were searched with the learned potential OrbMol-v2. The lowest few of each spin were then relaxed in PBE0-D3(BJ), which also gave the harmonic vibrations. That used x2c-TZVPPall on C and H, and the energies' basis on other atoms.", "energies": "Single points on those structures, each with a search for lower electronic states, in x2c-TZVPPall (quadruple zeta from K on) with added diffuse functions, and with no counterpoise correction. Open shells are unrestricted, and so is a singlet where that lowers it. Each species has the spin that is lowest in ωB97M-V, which is the main method. ωB97M(2) is a double hybrid.", "CCSD(T)": "On restricted Hartree–Fock orbitals, in x2c-TZVPPall, plus MP2's change on going to x2c-QZVPPall with added diffuse functions. Hf to Hg instead have cc-pwCVTZ-PP and cc-pwCVQZ-PP, with core potentials. The valence is correlated, with any shells just under it, and the rest is frozen. It isn't extrapolated to a complete basis.", "thermal_terms": "An ideal gas at 1 bar, of rigid rotors with PBE0-D3(BJ)'s unscaled harmonic vibrations. The entropy of modes under about 100 cm⁻¹ is damped by Grimme's formula. Only one conformer counts, so entropies and free energies of floppy molecules are rough. All the methods share these terms, and the spin–orbit shift.", "charges_and_bond_orders": "Intrinsic charges and spin populations come from the DFT code's own form of intrinsic atomic orbitals, and bond orders are Wiberg–Mayer indices in similar orbitals.", "spin_orbit_coupling": "Its shift is that of self-consistent two-component PBE0, in a triple-zeta basis with spin–orbit core potentials on heavy atoms. A light degenerate radical has its first-order lowering instead, and a free F, Cl or Br atom has its hydride's shift plus that lowering (an atom's from the DFT code's built-in PBE atom)."}, "check_against_measurements": "This reaction counts as unchecked, as the check had too few cases like it. On 36 measured main-group bond enthalpies (nearly all to H, halogens or alkyls, and none of them to Ga or In), ωB97M-V is off by a mean of 10 kJ/mol (3.1%), and passes the marks that were set beforehand.", "check_of_the_search": "Of 139 random reactions that were searched again, with 2.5 times the effort and other random starts, 0 of 263 species and 2 of 32 saddles came out over 4 kJ/mol lower. The largest fall in a barrier was 41 kJ/mol (13%). The reaction enthalpies moved by a mean of 0.1 kJ/mol (0.04%). That leaves out 1 whose repeat hadn't ended.", "products_less_reactants": {"enthalpy_at_298_K_kJ_per_mol": {"ωB97M-V": 179.2, "PBE0-D3(BJ)": 158.9, "r²SCAN-D4": 156.8, "ωB97M(2)": 165.3, "CCSD(T)": 176.5}, "agreement": "The 5 values agree on its sign. They span 22 kJ/mol, or 12% of ωB97M-V's.", "its_parts_kJ_per_mol": {"ωB97M-V electronic energy": 183.4, "spin–orbit shift": 0.0, "PBE0-D3(BJ) zero-point energy": -4.7, "heating to 298 K": 0.5}, "PBE0-D3(BJ)_entropy_at_298_K_J_per_mol_K": 164, "ωB97M-V_Gibbs_energy_at_1_bar_kJ_per_mol": {"298 K": 130, "500 K": 95, "700 K": 60}, "D3(BJ)_dispersion's_part_of_PBE0's_value_kJ_per_mol": 6.3}, "the_broken_bond_in_PBE0-D3(BJ)": {"ligand": "Et", "distances_Å": {"Sr–C": 2.483}, "bond_order": 0.42, "relaxed_force_constant_N_per_m": 106, "ligand's_intrinsic_charge_e": -0.87, "ligand's_Bader_charge_e": -0.74, "electronic_energy_to_part_the_unrelaxed_fragments_kJ_per_mol": 203, "their_relaxation_afterwards_kJ_per_mol": {"the rest": -1, "the ligand": -40}}, "ceilings_on_the_rate": {"method": "A rough ceiling, as no path was searched: the equilibrium constant, times the rate at which the two products would rejoin if every collision of hard spheres 5 Å across did so, and at most kT/h. A barrier to rejoining, a change of spin or the need to line up makes the real rate lower, perhaps by powers of ten. It's the forward rate alone, in the high-pressure limit, so a small molecule at a reactor's pressure can be far slower, and a surface far faster. The rates aren't checked against measurements, and an error of 10 kJ/mol changes one 8-fold at 300 °C. The methods share their entropies, whose error can be tenfold too, and isn't in the spread.", "200 °C": {"log10_of_the_rate_per_s": {"ωB97M-V": -1.1, "PBE0-D3(BJ)": 1.1, "r²SCAN-D4": 1.4, "ωB97M(2)": 0.4, "CCSD(T)": -0.8}, "spread_across_methods_in_powers_of_ten": 2.5, "in_ωB97M-V": {"set_by": "the products' parting", "ΔH_kJ_per_mol": 177, "log10_of_the_prefactor_of_exp(−ΔH/RT)_per_s": 18.5}}, "300 °C": {"log10_of_the_rate_per_s": {"ωB97M-V": 2.4, "PBE0-D3(BJ)": 4.2, "r²SCAN-D4": 4.4, "ωB97M(2)": 3.7, "CCSD(T)": 2.6}, "spread_across_methods_in_powers_of_ten": 2.0, "in_ωB97M-V": {"set_by": "the products' parting", "ΔH_kJ_per_mol": 176, "log10_of_the_prefactor_of_exp(−ΔH/RT)_per_s": 18.4}}, "400 °C": {"log10_of_the_rate_per_s": {"ωB97M-V": 4.8, "PBE0-D3(BJ)": 6.4, "r²SCAN-D4": 6.6, "ωB97M(2)": 5.9, "CCSD(T)": 5.0}, "spread_across_methods_in_powers_of_ten": 1.7, "in_ωB97M-V": {"set_by": "the products' parting", "ΔH_kJ_per_mol": 174, "log10_of_the_prefactor_of_exp(−ΔH/RT)_per_s": 18.4}}}, "species": [{"species": "SrEt2", "name": "diethylstrontium", "formula": "C4H10Sr", "spin": "singlet", "starts_relaxed": {"by the learned potential": 32, "by DFT, until clearly higher": 3}, "in_PBE0-D3(BJ)": {"bonds_to_the_centre": [{"ligand": "Et", "count": 2, "distances_Å": {"Sr–C": 2.482}, "bond_order": 0.42, "relaxed_force_constant_N_per_m": 106, "ligand's_intrinsic_charge_e": -0.87}], "angles_degrees": {"C–Sr–C": [116]}, "centre's_charge_e": {"intrinsic": 1.74, "Bader": 1.47}, "dipole_moment_D": 5.52, "highest_filled_level_eV": -4.6, "orbital_gap_eV": 3.18, "zero_point_energy_kJ_per_mol": 321.5, "entropy_at_298_K_J_per_mol_K": 407, "strongest_harmonic_infrared_bands_[cm⁻¹,km/mol]": [[399, 107], [2904, 150], [3001, 119], [3031, 135], [3080, 92]], "atoms_Å": "Sr 0.000 0.000 0.000; C -2.212 1.391 -1.091; C -2.418 0.539 0.163; H -1.446 2.173 -0.943; H -1.875 0.790 -1.958; H -3.089 1.936 -1.467; H -3.205 -0.202 -0.014; H -2.755 1.174 0.989; C 1.466 0.226 2.414; C 1.515 1.376 1.406; H 0.438 0.022 2.762; H 1.841 -0.726 1.988; H 2.049 0.352 3.336; H 2.553 1.583 1.125; H 1.120 2.287 1.867"}}, {"species": "SrEt", "name": "ethylstrontium", "formula": "C2H5Sr", "spin": "doublet", "⟨S²⟩_in_ωB97M-V": 0.753, "starts_relaxed": {"by the learned potential": 16, "by DFT, until clearly higher": 3}, "in_PBE0-D3(BJ)": {"bonds_to_the_centre": [{"ligand": "Et", "count": 1, "distances_Å": {"Sr–C": 2.507}, "bond_order": 0.45, "relaxed_force_constant_N_per_m": 91, "ligand's_intrinsic_charge_e": -0.87}], "centre's_charge_e": {"intrinsic": 0.86, "Bader": 0.73}, "centre's_intrinsic_spin_population": 0.86, "dipole_moment_D": 2.54, "highest_filled_level_eV": -3.69, "orbital_gap_eV": 1.83, "zero_point_energy_kJ_per_mol": 161.0, "entropy_at_298_K_J_per_mol_K": 316, "strongest_harmonic_infrared_bands_[cm⁻¹,km/mol]": [[1131, 20], [2957, 42], [2984, 101], [3029, 45], [3053, 40]], "atoms_Å": "Sr 0.000 0.000 0.000; C -0.945 1.843 -2.770; C 0.278 1.088 -2.241; H -1.817 1.187 -2.876; H -1.250 2.652 -2.097; H -0.795 2.308 -3.754; H 1.137 1.777 -2.199; H 0.575 0.322 -2.975"}}, {"species": "Et", "name": "ethyl radical", "formula": "C2H5", "smiles": "[CH2]C", "spin": "doublet", "⟨S²⟩_in_ωB97M-V": 0.753}], "run_times": ["search over shapes, conformers and spins, with the learned potential OrbMol-v2, 3 runs (7 to 15 atoms): 14 to 53 s each on 4 vCPUs (AMD EPYC, Intel Xeon).", "PBE0-D3(BJ) relaxations and vibrations, in the DFT code (15 atoms): 214 s on 8 vCPUs (AMD EPYC).", "single points in four functionals, with PBE0's charges and bond orders, in the DFT code (15 atoms): 167 s on 8 vCPUs (AMD EPYC).", "PBE0-D3(BJ) relaxations and vibrations, in the DFT code, 2 runs (7 to 8 atoms): 20 to 308 s each on 4 vCPUs (AMD EPYC).", "single points in four functionals, with PBE0's charges and bond orders, in the DFT code, 2 runs (7 to 8 atoms): 19 to 131 s each on 4 vCPUs (AMD EPYC).", "PBE0 single points without and with spin–orbit coupling, in the DFT code, 3 runs (7 to 15 atoms): 6 to 34 s each on 4 vCPUs (AMD EPYC).", "CCSD(T) in a triple-zeta basis, and MP2 in a quadruple-zeta one, in the DFT code (15 atoms): 183 s on 16 vCPUs (Intel Xeon).", "CCSD(T) in a triple-zeta basis, and MP2 in a quadruple-zeta one, in the DFT code (8 atoms): 154 s on 8 vCPUs (AMD EPYC).", "CCSD(T) in a triple-zeta basis, and MP2 in a quadruple-zeta one, in the DFT code (7 atoms): 9 s on 4 vCPUs (AMD EPYC).", "PBE0-D3(BJ) single points of the two unrelaxed fragments, in the DFT code (8 atoms): 10 s on 4 vCPUs (AMD EPYC)."]}